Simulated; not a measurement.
{"formula": "VSe2", "space_group": "P2_1/m", "property": "magnetic ground state among collinear orders", "method": {"name": "r²SCAN+rVV10", "program": "dft", "known_error": "On metals of V to Ni other than oxides and halides in our tests, it told rightly whether a magnet has a net moment or is an antiferromagnet in 82 of 96, made strong magnets' net moments 14% too large on average, and gave moments to 13 of 22 that have no magnetic order. Its competing phases and elements may have used any of our builds. Put on one zero, their energies agreed within 0.13 meV per atom in nine of ten, but about one magnetic run in fifty ended in another state."}, "notes": ["The moments are spins alone, and a site's is that within a sphere whose radius is about 0.4 of its atom's shortest bond.", "A label such as V2 counts that element's sites, in the structure's order.", "The polarisation is averaged over about 0.1 eV.", "Moments that are too large can reverse the polarisation's sign, as they do in iron.", "In our tests, without rVV10, r²SCAN made most magnetic metals' net moments too large, a few by over half. A weak moment can be several times too large, and even a large one may not be real.", "Without a U, r²SCAN+rVV10 can turn an insulating sulfide or selenide with moments into a metal, as r²SCAN did GaV₄S₈ in our tests, though most such metals had no gap in HSE06 either."], "caution": "Some of these results are doubtful; see the notes after them.", "structure": {"cell": {"a": 5.942, "b": 3.378, "c": 12.575, "beta": 99.25}, "sites": [["V", "2e", 0.2365, 0.25, 0.0019], ["V", "2e", 0.7629, 0.25, 0.502], ["Se", "2e", 0.1281, 0.25, 0.6262], ["Se", "2e", 0.3772, 0.25, 0.3792], ["Se", "2e", 0.5412, 0.25, 0.88], ["Se", "2e", 0.9582, 0.25, 0.127]], "relaxed_in": "r²SCAN+rVV10", "starting_structure": "a calculated one from the Open Quantum Materials Database"}, "values": {"magnetic_order": "ferromagnetic", "kind_of_order_is_decided_in_this_method": false, "net_moment_μB_per_formula_unit": 1.08, "magnetisation_T": 0.2, "site_moments_μB": {"V2": 1.21, "V1": 1.23, "Se1": -0.13, "Se2": -0.12, "Se3": -0.12, "Se4": -0.13}, "spin_polarisation_at_fermi_level_percent": 70, "list_of_orders_from_another_structure_or_filling": [{"order": "spins opposed in none of the V–V pairs at 3.40 Å and all at 6.81 Å", "energy_meV_per_magnetic_atom": -0.2}, {"order": "spins opposed in none of the V–V pairs at 3.40 Å and half at 6.81 Å", "energy_meV_per_magnetic_atom": -0.1}, {"order": "parallel spins", "energy_meV_per_magnetic_atom": 0}, {"order": "spins opposed in 2/3 of the V–V pairs at 3.40 Å and half at 6.81 Å", "energy_meV_per_magnetic_atom": 37}]}, "ground_state": {"method": "r²SCAN+rVV10", "program": "dft", "energy_above_hull_meV_per_atom": 12}, "notes_on_the_results": {"notes": ["By their coarse meshes of k-points, the list's energies can be several meV off.", "The runs in the list of orders had another structure, spin state or filling of the orbitals than the ground state, so their energies don't measure the coupling of its spins.", "The crystal's relaxation began in space group P6_3/mmc with 6 atoms in the primitive cell, and didn't keep that symmetry.", "Another structure of this formula, one built by analogy with a form of TaSe₂, in space group R3m, lies 6 meV per atom below the crystal.", "The magnetic order is undecided, since an order that lay near or below parallel spins in rougher runs has no final run on this structure. The values are for the lowest that has one.", "This is the lowest state found from 13 collinear starts. The list's distances and energies, per V, are from rougher runs with fewer k-points, on the structure to which parallel spins first relaxed. With the two compared states relaxed and with the full k-points, the best other state lies 5.6 meV per V higher. The list leaves out further states, from +38 up.", "Parallel spins gain 88 meV per V by a distortion that changes the crystal's symmetry, to which an opposed order led.", "Another order, which lay 0.1 meV per V below parallel spins in the rougher runs, has no final run on this state's structure. So their lead may be smaller."]}}